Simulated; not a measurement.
{"material": "amorphous HfO₂ on Si", "family": "amorphous insulators on silicon, germanium and other cubic channels", "design": {"channel": "Si", "host": "Hf", "guest": null, "share": 0.5, "nitrogen": 0}, "what": "one periodic stack of amorphous HfO₂ and Si(001), with two interfaces", "formula": "Hf37O90Si88", "method": "A stack is periodic, with two abrupt interfaces on Si(001), and has no native oxide, interlayer, hydrogen or fixed charge. The insulator has just enough extra anions to take the electrons of the faces' cut bonds. The insulator was melted and quenched between the faces by the learned potential PET-MAD, with every mass set to 25 u, under restraints that keep the channel whole, its back bonds free of anions, the anions apart and the film unpolarised. Then r²SCAN relaxed it for up to about eight steps at one k-point, with the channel's inner planes held, and lined up the two sides by the potentials at their atoms. The insulator's edges are medians over 6 cells of the glass alone, which PET-MAD quenched and r²SCAN relaxed. They are from PBE0 with 1/ε∞ of exact exchange, in one snapshot of PET-MAD's zero-point and 300 K vibrations. The channel's edges are HSE06's at r²SCAN's lattice, with the valence edge raised as spin–orbit coupling raises r²SCAN's. The code is our DFT code, but for the channel's lattice and spin–orbit shift and the glass's ε∞, which are VASP's.", "check_against_measurements": {"summary": "This method failed its check, against internal photoemission from one group on 12 channels and photoemission from seven groups on silicon. Between channels, a change in the insulator's conduction edge over the channel's valence edge was 0.68 eV off (root mean square), where 0.5 was allowed and predicting no change gives 0.70. A change of insulator was 0.69 eV off for electrons, against 0.64, and 0.87 for holes, against 0.92. Without silica, both were about twice as far off as predicting no change. Against internal photoemission, the conduction edges of insulators other than silica lay 0.5 eV too low on silicon, on average, and 0.5 eV too high on germanium. Barriers for holes were 0.7 eV too high on average, and Al₂O₃'s and HfO₂'s on silicon 0.9 to 2.3 eV too high. Nine of the alloy channels weren't compared, SiGe among them. The channel's gap, which the barrier for electrons subtracts, is unchecked, as are the density, the permittivity and the bonds.", "properties": {}}, "caveats": ["The potential feels no long-range field, and it sets where the ions near the interface end up, and so the interface's dipole. Melting eight pairs again in r²SCAN moved their mean barriers by up to 0.7 eV, and the standard errors leave that out.", "A stack has a gap if r²SCAN gives it over 0.3 eV at its one k-point. The others are averaged in, and the mean is unsound if they are the majority.", "By our own rule, a cell is partly crystallised if its cations' strongest Bragg peak is over half a perfect crystal's. Glassy ones have 0.15 to 0.4 of it, and some lie between.", "The hybrid's gaps of these glasses can miss those of real films by about 2 eV either way. Silica's is 9.9 eV against a measured 8.9 (Afanas'ev and Stesmans, 2000)."], "against_photoemission": "In this design's mean, the insulator's conduction edge over the channel's valence edge is 0.30 eV below the median of 3 series of measurements (whose values span 0.1 eV), and the barrier for holes is 0.92 eV above the median of 6 series of measurements (whose values span 0.6 eV).", "this_stack": {"electron_barrier_ev": 1.553, "hole_barrier_ev": 3.562, "r2scan_gap_at_one_k_point_ev": 0.704}, "mean_of_all_stacks": {"electron_barrier_ev": 1.608, "hole_barrier_ev": 3.508, "percent_with_a_gap": 100.0}, "partly_crystallised": false, "strongest_bragg_peak_of_the_cations": 0.312, "mean_atom_of_the_channel_faces": {"bonds_to_insulator_anions": 1.938, "bonds_to_insulator_cations": 0.0, "bonds_along_the_face": 0.0, "share_with_under_four_bonds": 0.062}, "largest_force_left_ev_angstrom": 0.088, "quench_ps": 13.8, "structure_from_learned_potential": {"lattice_angstrom": [[10.88, 0.0, 0.0], [0.0, 10.88, 0.0], [0.0, 0.0, 29.812]], "sites_fractional": [["Si", 0.9803, 0.9796, 0.4584], ["Si", 0.2634, 0.2727, 0.4619], ["Si", 0.0188, 0.5309, 0.4604], ["Si", 0.2497, 0.7139, 0.4609], ["Si", 0.5278, 0.0245, 0.4396], ["Si", 0.7249, 0.223, 0.4628], ["Si", 0.4749, 0.4733, 0.4538], ["Si", 0.7841, 0.7609, 0.4588], ["Si", 0.1194, 0.376, 0.4152], ["Si", 0.3631, 0.1298, 0.4112], ["Si", 0.1336, 0.8694, 0.4171], ["Si", 0.3701, 0.6124, 0.4073], ["Si", 0.6279, 0.3689, 0.4138], ["Si", 0.8723, 0.1235, 0.4141], ["Si", 0.6296, 0.8574, 0.412], ["Si", 0.8831, 0.627, 0.409], ["Si", 0.9967, 0.2496, 0.3677], ["Si", 0.2462, 0.9956, 0.3667], ["Si", 0.0069, 0.7549, 0.3656], ["Si", 0.2416, 0.4925, 0.3641], ["Si", 0.5013, 0.25, 0.3657], ["Si", 0.7486, 0.9989, 0.3664], ["Si", 0.4963, 0.7446, 0.3653], ["Si", 0.7503, 0.4984, 0.3669], ["Si", 0.125, 0.125, 0.3193], ["Si", 0.375, 0.375, 0.3193], ["Si", 0.125, 0.625, 0.3193], ["Si", 0.375, 0.875, 0.3193], ["Si", 0.625, 0.125, 0.3193], ["Si", 0.875, 0.375, 0.3193], ["Si", 0.625, 0.625, 0.3193], ["Si", 0.875, 0.875, 0.3193], ["Si", 0.0, 0.0, 0.2737], ["Si", 0.25, 0.25, 0.2737], ["Si", 0.0, 0.5, 0.2737], ["Si", 0.25, 0.75, 0.2737], ["Si", 0.5, 0.0, 0.2737], ["Si", 0.75, 0.25, 0.2737], ["Si", 0.5, 0.5, 0.2737], ["Si", 0.75, 0.75, 0.2737], ["Si", 0.125, 0.375, 0.2281], ["Si", 0.375, 0.125, 0.2281], ["Si", 0.125, 0.875, 0.2281], ["Si", 0.375, 0.625, 0.2281], ["Si", 0.625, 0.375, 0.2281], ["Si", 0.875, 0.125, 0.2281], ["Si", 0.625, 0.875, 0.2281], ["Si", 0.875, 0.625, 0.2281], ["Si", 0.0, 0.25, 0.1825], ["Si", 0.25, 0.0, 0.1825], ["Si", 0.0, 0.75, 0.1825], ["Si", 0.25, 0.5, 0.1825], ["Si", 0.5, 0.25, 0.1825], ["Si", 0.75, 0.0, 0.1825], ["Si", 0.5, 0.75, 0.1825], ["Si", 0.75, 0.5, 0.1825], ["Si", 0.125, 0.125, 0.1368], ["Si", 0.375, 0.375, 0.1368], ["Si", 0.125, 0.625, 0.1368], ["Si", 0.375, 0.875, 0.1368], ["Si", 0.625, 0.125, 0.1368], ["Si", 0.875, 0.375, 0.1368], ["Si", 0.625, 0.625, 0.1368], ["Si", 0.875, 0.875, 0.1368], ["Si", 0.9983, 0.0038, 0.0904], ["Si", 0.2508, 0.2438, 0.0918], ["Si", 0.0007, 0.5013, 0.0904], ["Si", 0.2492, 0.7477, 0.092], ["Si", 0.5002, 0.0006, 0.0898], ["Si", 0.7554, 0.2424, 0.0902], ["Si", 0.5034, 0.4999, 0.0917], ["Si", 0.7507, 0.7465, 0.0892], ["Si", 0.1273, 0.3697, 0.048], ["Si", 0.3692, 0.12, 0.0432], ["Si", 0.124, 0.8747, 0.0481], ["Si", 0.3749, 0.6235, 0.0469], ["Si", 0.6296, 0.3706, 0.0482], ["Si", 0.8762, 0.1199, 0.0392], ["Si", 0.623, 0.8729, 0.0437], ["Si", 0.8742, 0.619, 0.0417], ["Si", 0.9886, 0.272, 0.9979], ["Si", 0.2613, 0.9709, 0.998], ["Si", 0.9859, 0.7702, 0.0017], ["Si", 0.2785, 0.4693, 0.0047], ["Si", 0.4868, 0.2652, 0.0042], ["Si", 0.7683, 0.966, 0.9947], ["Si", 0.473, 0.7679, 0.001], ["Si", 0.7664, 0.4676, 0.9982], ["O", 0.1331, 0.6234, 0.4747], ["O", 0.5957, 0.1045, 0.5735], ["O", 0.0649, 0.2558, 0.8624], ["O", 0.3745, 0.8211, 0.8101], ["O", 0.1597, 0.3942, 0.6477], ["O", 0.6985, 0.5146, 0.8555], ["Hf", 0.6948, 0.347, 0.8272], ["Hf", 0.5855, 0.7614, 0.7964], ["O", 0.9491, 0.2228, 0.6724], ["O", 0.617, 0.1137, 0.4679], ["O", 0.2104, 0.5052, 0.9584], ["O", 0.5688, 0.9609, 0.7969], ["Hf", 0.0259, 0.7605, 0.7885], ["Hf", 0.381, 0.3332, 0.8613], ["O", 0.3403, 0.6003, 0.7076], ["O", 0.7558, 0.2608, 0.514], ["O", 0.0511, 0.9611, 0.6719], ["Hf", 0.8794, 0.0452, 0.6496], ["O", 0.2226, 0.4572, 0.8544], ["O", 0.9451, 0.5776, 0.7989], ["O", 0.4189, 0.0978, 0.6561], ["O", 0.693, 0.6568, 0.7484], ["O", 0.2776, 0.2677, 0.9127], ["O", 0.3912, 0.3758, 0.9908], ["O", 0.5267, 0.7133, 0.8586], ["O", 0.605, 0.1663, 0.7221], ["O", 0.9392, 0.6625, 0.5944], ["O", 0.5427, 0.4378, 0.683], ["O", 0.0589, 0.2492, 0.9496], ["O", 0.9897, 0.532, 0.6822], ["Hf", 0.5229, 0.2501, 0.6677], ["Hf", 0.3438, 0.6296, 0.8452], ["Hf", 0.7683, 0.9917, 0.7855], ["Hf", 0.3925, 0.0009, 0.8291], ["O", 0.9063, 0.3725, 0.7514], ["Hf", 0.8408, 0.5477, 0.7304], ["O", 0.695, 0.9154, 0.7315], ["O", 0.9854, 0.5109, 0.9052], ["Hf", 0.5117, 0.988, 0.7216], ["O", 0.0225, 0.3142, 0.5765], ["O", 0.1629, 0.69, 0.6612], ["Hf", 0.5087, 0.9643, 0.5998], ["O", 0.9443, 0.7203, 0.7292], ["Hf", 0.8326, 0.8753, 0.884], ["O", 0.8851, 0.1074, 0.5873], ["O", 0.3836, 0.0712, 0.7634], ["Hf", 0.9752, 0.3721, 0.6356], ["O", 0.786, 0.1855, 0.7978], ["Hf", 0.1717, 0.1235, 0.8936], ["O", 0.5497, 0.8369, 0.5578], ["O", 0.7716, 0.7072, 0.9015], ["Hf", 0.6739, 0.7721, 0.6874], ["Hf", 0.1743, 0.51, 0.6939], ["O", 0.0832, 0.1913, 0.7782], ["Hf", 0.0377, 0.3675, 0.7978], ["O", 0.7703, 0.2381, 0.8983], ["Hf", 0.8924, 0.1703, 0.8605], ["O", 0.527, 0.7046, 0.9567], ["O", 0.5282, 0.5467, 0.4959], ["Hf", 0.2777, 0.2268, 0.7595], ["O", 0.8763, 0.8646, 0.9843], ["O", 0.3758, 0.3691, 0.4717], ["O", 0.0201, 0.0404, 0.5049], ["O", 0.9372, 0.5016, 0.5044], ["Hf", 0.1295, 0.4065, 0.9126], ["O", 0.5794, 0.9196, 0.6584], ["O", 0.7612, 0.8164, 0.8214], ["Hf", 0.7281, 0.2237, 0.5797], ["Hf", 0.6594, 0.5023, 0.6352], ["O", 0.7275, 0.1666, 0.6526], ["Hf", 0.7896, 0.2456, 0.7182], ["O", 0.0605, 0.752, 0.9552], ["O", 0.3443, 0.7378, 0.5016], ["O", 0.2009, 0.1184, 0.7091], ["O", 0.369, 0.87, 0.9864], ["O", 0.814, 0.4244, 0.5969], ["Hf", 0.599, 0.6052, 0.9084], ["O", 0.4479, 0.6108, 0.7852], ["O", 0.7559, 0.6951, 0.5057], ["Hf", 0.6216, 0.122, 0.9079], ["O", 0.556, 0.2616, 0.8605], ["Hf", 0.8736, 0.5788, 0.8629], ["O", 0.5444, 0.6714, 0.655], ["O", 0.8328, 0.8618, 0.6535], ["O", 0.2212, 0.9652, 0.8619], ["O", 0.1944, 0.9968, 0.9485], ["O", 0.5016, 0.7988, 0.7351], ["Hf", 0.9689, 0.7228, 0.656], ["Hf", 0.8298, 0.5782, 0.5514], ["O", 0.2063, 0.2212, 0.5076], ["O", 0.6963, 0.5028, 0.9527], ["O", 0.3735, 0.625, 0.5907], ["O", 0.7871, 0.6322, 0.6673], ["O", 0.6466, 0.4027, 0.7668], ["Hf", 0.4865, 0.6724, 0.5422], ["O", 0.3794, 0.3103, 0.7109], ["Hf", 0.1346, 0.8377, 0.9035], ["O", 0.4824, 0.0269, 0.8847], ["O", 0.8693, 0.0706, 0.726], ["O", 0.1727, 0.0861, 0.5992], ["O", 0.2593, 0.7202, 0.8921], ["O", 0.1919, 0.6678, 0.794], ["Hf", 0.239, 0.0122, 0.6537], ["O", 0.7561, 0.0274, 0.8574], ["O", 0.8751, 0.8761, 0.4691], ["O", 0.7268, 0.9856, 0.9412], ["Hf", 0.0535, 0.0316, 0.7393], ["O", 0.4478, 0.5012, 0.8829], ["O", 0.1695, 0.4101, 0.7525], ["Hf", 0.0782, 0.1597, 0.5511], ["O", 0.9893, 0.7693, 0.8615], ["O", 0.5501, 0.2006, 0.9608], ["Hf", 0.4738, 0.4617, 0.7445], ["O", 0.878, 0.3705, 0.9878], ["O", 0.9852, 0.0192, 0.8909], ["Hf", 0.3591, 0.7179, 0.6455], ["O", 0.5925, 0.3323, 0.611], ["O", 0.1502, 0.8749, 0.7563], ["O", 0.8803, 0.3725, 0.839], ["O", 0.6495, 0.5899, 0.5756], ["O", 0.2933, 0.1722, 0.8343], ["O", 0.3286, 0.8799, 0.6961], ["O", 0.3388, 0.8857, 0.6124], ["Hf", 0.3112, 0.762, 0.75], ["O", 0.7784, 0.4076, 0.684], ["O", 0.3952, 0.3573, 0.7936], ["O", 0.9514, 0.945, 0.7926]]}, "structure_after_r2scan": {"lattice_angstrom": [[10.88, 0.0, 0.0], [0.0, 10.88, 0.0], [0.0, 0.0, 29.812]], "sites_fractional": [["Si", 0.9819, 0.9826, 0.4574], ["Si", 0.2678, 0.2761, 0.4599], ["Si", 0.0222, 0.5363, 0.4591], ["Si", 0.2516, 0.7188, 0.4588], ["Si", 0.5322, 0.0305, 0.4387], ["Si", 0.7275, 0.2274, 0.4613], ["Si", 0.4766, 0.4768, 0.4527], ["Si", 0.7853, 0.7664, 0.457], ["Si", 0.1207, 0.3784, 0.4153], ["Si", 0.3657, 0.1325, 0.4102], ["Si", 0.1354, 0.8733, 0.417], ["Si", 0.3715, 0.6146, 0.4066], ["Si", 0.63, 0.3729, 0.4135], ["Si", 0.8743, 0.126, 0.4136], ["Si", 0.6295, 0.86, 0.4117], ["Si", 0.8848, 0.6303, 0.4086], ["Si", 0.9991, 0.2515, 0.3672], ["Si", 0.2478, 0.9972, 0.3661], ["Si", 0.0091, 0.7573, 0.3653], ["Si", 0.2426, 0.4938, 0.3639], ["Si", 0.5043, 0.2529, 0.3652], ["Si", 0.75, 0.0011, 0.366], ["Si", 0.4974, 0.746, 0.3647], ["Si", 0.7525, 0.5008, 0.3664], ["Si", 0.125, 0.125, 0.3193], ["Si", 0.375, 0.375, 0.3193], ["Si", 0.125, 0.625, 0.3193], ["Si", 0.375, 0.875, 0.3193], ["Si", 0.625, 0.125, 0.3193], ["Si", 0.875, 0.375, 0.3193], ["Si", 0.625, 0.625, 0.3193], ["Si", 0.875, 0.875, 0.3193], ["Si", 0.0, 0.0, 0.2737], ["Si", 0.25, 0.25, 0.2737], ["Si", 0.0, 0.5, 0.2737], ["Si", 0.25, 0.75, 0.2737], ["Si", 0.5, 0.0, 0.2737], ["Si", 0.75, 0.25, 0.2737], ["Si", 0.5, 0.5, 0.2737], ["Si", 0.75, 0.75, 0.2737], ["Si", 0.125, 0.375, 0.2281], ["Si", 0.375, 0.125, 0.2281], ["Si", 0.125, 0.875, 0.2281], ["Si", 0.375, 0.625, 0.2281], ["Si", 0.625, 0.375, 0.2281], ["Si", 0.875, 0.125, 0.2281], ["Si", 0.625, 0.875, 0.2281], ["Si", 0.875, 0.625, 0.2281], ["Si", 0.0, 0.25, 0.1825], ["Si", 0.25, 0.0, 0.1825], ["Si", 0.0, 0.75, 0.1825], ["Si", 0.25, 0.5, 0.1825], ["Si", 0.5, 0.25, 0.1825], ["Si", 0.75, 0.0, 0.1825], ["Si", 0.5, 0.75, 0.1825], ["Si", 0.75, 0.5, 0.1825], ["Si", 0.125, 0.125, 0.1368], ["Si", 0.375, 0.375, 0.1368], ["Si", 0.125, 0.625, 0.1368], ["Si", 0.375, 0.875, 0.1368], ["Si", 0.625, 0.125, 0.1368], ["Si", 0.875, 0.375, 0.1368], ["Si", 0.625, 0.625, 0.1368], ["Si", 0.875, 0.875, 0.1368], ["Si", 0.9971, 0.0053, 0.0904], ["Si", 0.2489, 0.2461, 0.0916], ["Si", 0.9989, 0.5034, 0.0902], ["Si", 0.2481, 0.7494, 0.092], ["Si", 0.4994, 0.0022, 0.0897], ["Si", 0.7536, 0.2453, 0.0901], ["Si", 0.5021, 0.5017, 0.0915], ["Si", 0.7498, 0.7488, 0.089], ["Si", 0.1255, 0.373, 0.0474], ["Si", 0.3687, 0.1231, 0.0431], ["Si", 0.1227, 0.8774, 0.0478], ["Si", 0.3743, 0.6267, 0.0465], ["Si", 0.6289, 0.3744, 0.0474], ["Si", 0.8757, 0.1239, 0.0389], ["Si", 0.6229, 0.8763, 0.043], ["Si", 0.8737, 0.6234, 0.0408], ["Si", 0.9858, 0.2773, 0.9974], ["Si", 0.2605, 0.9748, 0.9985], ["Si", 0.985, 0.7757, 0.0008], ["Si", 0.2776, 0.4731, 0.0048], ["Si", 0.4851, 0.2694, 0.0042], ["Si", 0.7691, 0.9714, 0.9947], ["Si", 0.4716, 0.7725, 0.001], ["Si", 0.765, 0.4732, 0.9976], ["O", 0.136, 0.6284, 0.4739], ["O", 0.5996, 0.1173, 0.5734], ["O", 0.0664, 0.265, 0.8619], ["O", 0.3778, 0.8326, 0.8088], ["O", 0.1675, 0.4086, 0.6467], ["O", 0.7006, 0.5254, 0.8548], ["Hf", 0.6958, 0.357, 0.8284], ["Hf", 0.5876, 0.7747, 0.7955], ["O", 0.9509, 0.241, 0.6706], ["O", 0.6205, 0.1175, 0.4678], ["O", 0.2108, 0.5116, 0.9581], ["O", 0.5718, 0.9741, 0.796], ["Hf", 0.0282, 0.7738, 0.7874], ["Hf", 0.3799, 0.3436, 0.861], ["O", 0.3383, 0.6161, 0.7054], ["O", 0.7582, 0.2697, 0.5124], ["O", 0.0538, 0.9825, 0.6708], ["Hf", 0.8804, 0.059, 0.6493], ["O", 0.2177, 0.4637, 0.8529], ["O", 0.9457, 0.5931, 0.7984], ["O", 0.4233, 0.1111, 0.656], ["O", 0.6953, 0.6688, 0.7472], ["O", 0.2765, 0.2761, 0.9121], ["O", 0.3894, 0.3794, 0.9901], ["O", 0.5283, 0.7228, 0.8569], ["O", 0.61, 0.177, 0.7216], ["O", 0.938, 0.6736, 0.5916], ["O", 0.5388, 0.4522, 0.6813], ["O", 0.0554, 0.2564, 0.9484], ["O", 0.9895, 0.5415, 0.679], ["Hf", 0.5294, 0.2622, 0.6667], ["Hf", 0.3455, 0.64, 0.8431], ["Hf", 0.7689, 0.0049, 0.7849], ["Hf", 0.393, 0.0117, 0.8284], ["O", 0.9112, 0.3878, 0.7508], ["Hf", 0.8445, 0.5608, 0.7297], ["O", 0.6988, 0.9274, 0.7307], ["O", 0.9867, 0.5227, 0.9041], ["Hf", 0.5152, 0.0031, 0.7202], ["O", 0.0315, 0.3244, 0.573], ["O", 0.1618, 0.7024, 0.6573], ["Hf", 0.5124, 0.975, 0.598], ["O", 0.9513, 0.7296, 0.7274], ["Hf", 0.8334, 0.8874, 0.8844], ["O", 0.8887, 0.1213, 0.587], ["O", 0.3856, 0.0812, 0.7624], ["Hf", 0.9858, 0.3833, 0.6316], ["O", 0.7896, 0.1976, 0.7973], ["Hf", 0.1716, 0.1312, 0.8938], ["O", 0.5539, 0.8466, 0.5568], ["O", 0.7706, 0.7189, 0.9005], ["Hf", 0.6753, 0.7855, 0.6863], ["Hf", 0.1737, 0.5246, 0.6929], ["O", 0.0858, 0.2048, 0.7775], ["Hf", 0.0435, 0.3807, 0.7981], ["O", 0.7658, 0.2536, 0.8951], ["Hf", 0.8939, 0.1832, 0.8601], ["O", 0.5248, 0.7134, 0.9555], ["O", 0.5297, 0.5509, 0.4949], ["Hf", 0.2811, 0.2377, 0.7591], ["O", 0.8766, 0.8705, 0.982], ["O", 0.3778, 0.3735, 0.4711], ["O", 0.0212, 0.0451, 0.5041], ["O", 0.9394, 0.5093, 0.5034], ["Hf", 0.1278, 0.4146, 0.9128], ["O", 0.5839, 0.934, 0.6569], ["O", 0.7622, 0.8294, 0.8209], ["Hf", 0.7318, 0.2367, 0.5785], ["Hf", 0.6591, 0.516, 0.6348], ["O", 0.7299, 0.1809, 0.652], ["Hf", 0.7955, 0.2615, 0.7183], ["O", 0.0613, 0.7581, 0.9543], ["O", 0.3477, 0.7468, 0.4993], ["O", 0.2048, 0.1326, 0.7084], ["O", 0.3664, 0.8732, 0.9858], ["O", 0.8191, 0.4345, 0.5966], ["Hf", 0.5996, 0.6161, 0.9079], ["O", 0.4487, 0.6235, 0.7828], ["O", 0.7522, 0.7014, 0.5039], ["Hf", 0.6215, 0.1319, 0.9074], ["O", 0.5532, 0.2704, 0.8594], ["Hf", 0.875, 0.5915, 0.8623], ["O", 0.546, 0.6862, 0.6537], ["O", 0.8365, 0.8743, 0.6524], ["O", 0.2227, 0.9746, 0.8616], ["O", 0.1949, 0.0032, 0.9485], ["O", 0.5037, 0.8139, 0.7341], ["Hf", 0.9682, 0.732, 0.6531], ["Hf", 0.8296, 0.586, 0.5493], ["O", 0.211, 0.2225, 0.5056], ["O", 0.6952, 0.5113, 0.9518], ["O", 0.3778, 0.6375, 0.5884], ["O", 0.7886, 0.6454, 0.6661], ["O", 0.6447, 0.41, 0.7676], ["Hf", 0.4905, 0.6817, 0.5394], ["O", 0.3875, 0.3182, 0.7117], ["Hf", 0.1372, 0.8452, 0.9035], ["O", 0.484, 0.0362, 0.8835], ["O", 0.873, 0.0856, 0.7244], ["O", 0.1791, 0.0964, 0.5971], ["O", 0.2604, 0.7287, 0.8899], ["O", 0.194, 0.6799, 0.7923], ["Hf", 0.2433, 0.0276, 0.6529], ["O", 0.7579, 0.0392, 0.8571], ["O", 0.8777, 0.8789, 0.469], ["O", 0.7273, 0.997, 0.9412], ["Hf", 0.0562, 0.0455, 0.7381], ["O", 0.4477, 0.5117, 0.8813], ["O", 0.1705, 0.4227, 0.7505], ["Hf", 0.0824, 0.166, 0.5489], ["O", 0.9901, 0.783, 0.8608], ["O", 0.5482, 0.2079, 0.9599], ["Hf", 0.4776, 0.4712, 0.7442], ["O", 0.876, 0.3756, 0.9859], ["O", 0.986, 0.0311, 0.8902], ["Hf", 0.3572, 0.7299, 0.6428], ["O", 0.5968, 0.3458, 0.6101], ["O", 0.1524, 0.8878, 0.755], ["O", 0.8838, 0.3848, 0.8376], ["O", 0.6502, 0.598, 0.5743], ["O", 0.2947, 0.1824, 0.8332], ["O", 0.3289, 0.8921, 0.6941], ["O", 0.3424, 0.8994, 0.6112], ["Hf", 0.314, 0.7755, 0.7483], ["O", 0.7712, 0.4224, 0.6855], ["O", 0.3923, 0.3726, 0.7936], ["O", 0.9518, 0.956, 0.7905]]}, "definitions": "The barrier for holes is the channel's valence edge less the insulator's, and that for electrons is the insulator's conduction edge less the channel's. By our own rule, the glass's valence edge passes over one filled level for every 20 anions, which in oxides usually puts it 0.2 to 0.7 eV under the highest, and with nitrogen can put it further. Its conduction edge passes over up to as many empty levels that are spread over fewer than ten atoms.", "run_times": ["r²SCAN and HSE06 on the channel's crystal in our DFT code (8 atoms): 26 s on 16 vCPUs (Intel Xeon).", "melt, quench and vibrations of the glass with PET-MAD, 6 runs (99 atoms): 858 to 1,550 s each on 4 vCPUs (AMD EPYC, Intel Xeon).", "r²SCAN relaxation of the glass in our DFT code, 6 runs (99 atoms): 121 to 575 s each on 16 vCPUs (AMD EPYC, Intel Xeon).", "levels of the glass in our DFT code, once with HSE06 and twice with dielectric-dependent PBE0, 6 runs (99 atoms): 457 to 883 s each on 16 vCPUs (AMD EPYC, Intel Xeon).", "melt and quench of the insulator on the channel with PET-MAD, 10 runs (215 atoms): 598 to 1,640 s each on 16 vCPUs (AMD EPYC, Intel Xeon).", "r²SCAN relaxation of the stack in our DFT code, 10 runs (215 atoms): 132 to 196 s each on 16 vCPUs (AMD EPYC, Intel Xeon)."]}